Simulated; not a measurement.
{"material": "amorphous SiO₂/largely crystalline HfO₂ with an oxide layer of 50% Gd and 50% Tm", "family": "dipole layers between amorphous silica and largely crystalline hafnia", "design": {"dopant": "Tm", "codopant": "Gd", "share": 50}, "added_cations_1e14_per_cm2": {"Gd": 3.63, "Tm": 3.63}, "method": "Learned potentials made this structure. NEP89 quenched the two films, and PET-MAD relaxed them, and then, with every mass set to 25 u, melted the middle of the stack at 5000 K, held it at 3200 K for 4.5 ps, cooled it to 1400 K in 9 ps and then to 100 K, and relaxed it. r²SCAN in VASP at 420 eV (PAW, Γ point, dipole correction) then relaxed it for up to 12 steps, towards 0.12 eV/Å. Atoms tagged 0 stayed where the potentials put them, and those tagged 2 moved as one body. A threshold shift is the vacuum step of a blank, which is the same stack with a layer of HfO₂, less this stack's. The learned potential is poor for open 4f shells, so it melted Y in place of Gd, and only the DFT relaxation tells the two apart. There Gd is trivalent, with its 4f electrons held in the core, so their levels are left out of the gap. The learned potential is poor for open 4f shells, so it melted Lu in place of Tm, and only the DFT relaxation tells the two apart. There Tm is trivalent, with its 4f electrons held in the core, so their levels are left out of the gap. Our DFT code has no PAW file of Eu, Gd or Yb with 4f in the core, so VASP calculated these cells. The undoped ones are our DFT code's.", "check_against_measurements": "This method missed its check: for six elements, differences between mean shifts were 0.32 V off, where 0.25 was allowed and predicting no change gives 0.44. That supports a large change's direction, and not its size. The other quantities are unchecked. Measured with Gd alone, in other stacks: about −0.35 V from a cap of unknown dose, though +0.11 V without the gate's silicon overlayer (Caraveo-Frescas et al., Applied Physics Letters, 2012). No measured shift was compared for Tm.", "limits": "There is no silicon channel, gate metal or fixed charge, and the layer was put at the interface by hand. The potentials have no explicit long-range electrostatics. PET-MAD's energies favour large dipoles more than r²SCAN's do, so it probably exaggerates differences between layers. The slab's free faces can set its gap. The melt's height is fixed by an assumed volume for each oxide, which the added thickness mostly repeats.", "note": "This is one small glass. Its step scatters from glass to glass by 0.6 to 1.2 V, depending on the layer, so only the mean of many is a prediction. A state's shares are of its weight inside VASP's PAW spheres, and another division would give other shares.", "caution": "Some of these results are doubtful; see the notes after them.", "zero_of_the_shifts": "The blank only adds HfO₂ to HfO₂, which should shift nothing, yet its vacuum step lies 0.26 ± 0.05 V from that of the stack with no layer, for an unknown cause. So the zero of these shifts is unsure by about that much, and those from the blank were mostly more negative than the measured ones.", "threshold_shift_of_all_cells_V": {"mean": -0.281, "standard_error": 0.082, "cells": 128, "mean_from_the_stack_with_no_layer": -0.016}, "r2SCAN": {"vacuum_step_hafnia_less_silica_eV": 0.078, "slab_gap_eV": 3.5, "highest_filled_state_shares": {"Si": 0.0, "O": 0.91, "Hf": 0.09, "Gd": 0.0, "Tm": 0.0}, "lowest_empty_state_shares": {"Si": 0.13, "O": 0.38, "Hf": 0.06, "Gd": 0.05, "Tm": 0.37}, "threshold_shift_V": -1.679, "largest_force_left_eV_per_angstrom": 0.075, "dopants": {"Gd": {"effective_coordination_number": 5.41, "oxygen_bond_angstrom": 2.287, "share_of_its_oxygens_on_Si": 0.6, "share_of_its_oxygens_on_Hf": 0.4}, "Tm": {"effective_coordination_number": 5.28, "oxygen_bond_angstrom": 2.207, "share_of_its_oxygens_on_Si": 0.86, "share_of_its_oxygens_on_Hf": 0.5}}, "Si_O_Si_bridges": 34, "oxygens_on_one_Si": 28, "O_O_bonds": 0}, "structure_from_the_learned_potentials": {"cell_angstrom": [10.5, 10.5, 29.0], "elements": "Si Si Si Si O Si O O O O O O O O Si O Si O O O O Si Si O Si O Si Si O Si O Si O O Si O O Si Si O Si O O O Si O Si O O O O O O O O Si O O O Si O O O O O O Si O O O Si O O O O Hf Hf Hf O O Hf O Hf O Hf O O Hf O O Hf Hf O O Hf Hf O O Hf Hf O O O O Hf O O Hf O Hf O O Hf O O O O O O O Hf O O O O Hf Hf O O O O O Hf Hf O O O O O O O O Hf Hf Gd O O Gd O Gd O O O Tm O O Tm O Tm O Tm Gd O O", "tags": "10110101010010101001100110010000001010010001110011011111001011010101111012222222211112211112212111111122111221212121221211121121221112221212222211111111111111111111", "positions_angstrom": [[5.598, 6.237, 13.599], [0.029, 0.477, 6.185], [4.569, 3.594, 14.464], [2.204, 2.046, 10.029], [0.359, 4.674, 5.546], [10.2, 3.659, 10.729], [9.82, 3.483, 7.568], [0.734, 8.893, 12.127], [0.684, 6.24, 7.756], [9.706, 0.861, 12.152], [0.181, 1.954, 5.534], [3.672, 9.9, 7.838], [10.271, 7.371, 10.082], [10.15, 7.222, 5.557], [4.614, 3.798, 9.496], [7.643, 7.976, 5.635], [10.33, 6.094, 9.112], [6.54, 6.491, 7.433], [8.519, 3.264, 5.265], [5.21, 10.467, 10.021], [2.311, 7.641, 10.804], [5.299, 6.483, 8.445], [2.772, 0.63, 7.236], [2.928, 3.61, 14.391], [8.418, 0.095, 11.639], [7.267, 3.893, 7.488], [9.726, 9.904, 8.706], [0.022, 7.779, 15.23], [4.418, 3.445, 7.937], [9.18, 8.419, 6.062], [9.658, 9.838, 5.386], [4.358, 3.107, 6.366], [4.987, 6.878, 5.354], [2.139, 1.494, 8.464], [8.673, 1.993, 15.107], [1.559, 10.446, 6.394], [4.15, 6.682, 12.949], [0.732, 6.16, 6.126], [6.57, 6.749, 5.845], [6.323, 10.269, 7.823], [3.713, 6.039, 6.017], [9.44, 8.628, 7.681], [3.912, 6.239, 7.621], [5.713, 2.828, 10.21], [5.085, 9.591, 8.621], [9.066, 6.976, 14.99], [8.556, 4.02, 8.442], [9.779, 0.637, 7.63], [6.63, 5.439, 12.639], [5.099, 5.126, 14.758], [2.232, 6.563, 5.624], [0.68, 2.425, 10.475], [5.256, 5.311, 9.582], [7.178, 1.172, 11.502], [8.671, 3.26, 9.907], [0.909, 8.434, 10.582], [7.074, 5.351, 5.194], [8.817, 5.601, 8.765], [10.305, 1.707, 14.98], [9.993, 3.36, 5.957], [0.443, 4.874, 9.978], [2.752, 1.066, 11.18], [3.708, 4.437, 5.669], [0.629, 9.648, 9.505], [3.584, 1.677, 6.277], [7.832, 0.73, 14.474], [7.146, 3.866, 5.863], [3.153, 3.418, 10.113], [5.212, 8.009, 9.016], [8.603, 10.306, 9.881], [3.57, 10.256, 14.753], [5.812, 2.971, 5.633], [7.801, 2.478, 19.725], [0.682, 6.537, 23.753], [7.685, 6.536, 23.746], [4.185, 10.418, 22.275], [5.934, 2.582, 23.376], [7.684, 10.42, 22.277], [5.934, 4.053, 21.983], [9.436, 6.581, 21.79], [9.433, 2.582, 23.382], [4.341, 0.25, 20.074], [1.662, 2.61, 15.559], [6.073, 5.542, 17.895], [7.882, 8.781, 14.425], [5.936, 6.58, 21.79], [9.435, 4.053, 21.992], [2.395, 7.522, 12.838], [10.009, 9.203, 14.586], [4.199, 5.795, 20.026], [7.417, 9.418, 18.262], [7.685, 5.168, 22.272], [7.68, 3.73, 23.803], [0.454, 7.734, 19.566], [0.685, 5.17, 22.278], [5.992, 1.515, 19.75], [2.188, 0.11, 17.763], [7.935, 2.236, 16.554], [0.699, 4.294, 18.011], [0.8, 9.384, 18.37], [0.703, 5.217, 20.052], [10.269, 2.677, 18.626], [2.431, 1.333, 21.793], [2.433, 9.306, 21.992], [9.448, 1.191, 19.638], [0.532, 0.016, 20.131], [2.782, 8.373, 18.86], [0.682, 10.42, 22.278], [5.936, 1.33, 21.792], [6.04, 6.633, 19.533], [2.43, 6.584, 21.794], [8.334, 3.398, 14.282], [4.184, 5.168, 22.274], [0.958, 6.827, 14.184], [4.186, 6.535, 23.748], [4.254, 10.01, 16.188], [9.433, 9.304, 21.986], [4.185, 3.727, 23.801], [5.556, 8.42, 18.704], [5.935, 9.302, 21.986], [3.978, 9.871, 18.304], [7.598, 0.003, 20.085], [7.652, 5.356, 20.143], [0.684, 1.287, 23.753], [5.955, 0.441, 17.988], [9.42, 6.453, 19.678], [2.434, 2.582, 23.378], [7.984, 9.287, 12.449], [7.683, 8.978, 23.803], [0.681, 8.98, 23.804], [7.968, 7.711, 19.135], [7.266, 9.376, 16.242], [2.313, 6.639, 19.673], [2.433, 7.832, 23.38], [4.185, 8.977, 23.802], [0.684, 3.73, 23.806], [6.355, 7.53, 14.211], [7.684, 1.287, 23.752], [2.347, 0.858, 14.708], [4.183, 1.285, 23.747], [2.434, 4.054, 21.989], [9.434, 1.333, 21.796], [5.935, 7.83, 23.376], [9.433, 7.831, 23.376], [4.226, 4.338, 17.551], [5.394, 3.09, 18.773], [9.37, 10.224, 18.139], [7.638, 3.915, 18.172], [2.361, 5.543, 18.012], [4.797, 1.116, 11.874], [5.287, 2.948, 13.15], [9.428, 5.319, 18.006], [4.854, 0.256, 13.898], [9.768, 5.025, 14.27], [2.772, 9.075, 13.959], [0.371, 4.209, 15.863], [6.867, 1.146, 9.285], [0.551, 8.076, 16.698], [0.617, 0.093, 13.449], [2.293, 3.05, 17.323], [6.108, 0.886, 15.854], [7.305, 3.498, 12.242], [9.687, 4.124, 12.176], [4.942, 2.796, 15.844]]}, "structure_after_r2SCAN": {"cell_angstrom": [10.5, 10.5, 29.0], "elements": "Si Si Si Si O Si O O O O O O O O Si O Si O O O O Si Si O Si O Si Si O Si O Si O O Si O O Si Si O Si O O O Si O Si O O O O O O O O Si O O O Si O O O O O O Si O O O Si O O O O Hf Hf Hf O O Hf O Hf O Hf O O Hf O O Hf Hf O O Hf Hf O O Hf Hf O O O O Hf O O Hf O Hf O O Hf O O O O O O O Hf O O O O Hf Hf O O O O O Hf Hf O O O O O O O O Hf Hf Gd O O Gd O Gd O O O Tm O O Tm O Tm O Tm Gd O O", "tags": "10110101010010101001100110010000001010010001110011011111001011010101111012222222211112211112212111111122111221212121221211121121221112221212222211111111111111111111", "positions_angstrom": [[5.649, 6.138, 13.402], [0.029, 0.477, 6.185], [4.638, 3.508, 14.353], [2.22, 1.951, 10.045], [0.359, 4.674, 5.546], [10.246, 3.628, 10.682], [9.82, 3.483, 7.568], [0.83, 8.788, 12.001], [0.684, 6.24, 7.756], [9.714, 0.779, 12.022], [0.181, 1.954, 5.534], [3.672, 9.9, 7.838], [10.264, 7.369, 10.037], [10.15, 7.222, 5.557], [4.672, 3.766, 9.495], [7.643, 7.976, 5.635], [10.333, 6.082, 9.102], [6.54, 6.491, 7.433], [8.519, 3.264, 5.265], [5.208, 10.494, 9.921], [2.358, 7.554, 10.596], [5.299, 6.483, 8.445], [2.772, 0.63, 7.236], [2.997, 3.486, 14.286], [8.403, 0.01, 11.575], [7.267, 3.893, 7.488], [9.726, 9.904, 8.706], [0.079, 7.652, 14.99], [4.418, 3.445, 7.937], [9.18, 8.419, 6.062], [9.658, 9.838, 5.386], [4.358, 3.107, 6.366], [4.987, 6.878, 5.354], [2.139, 1.494, 8.464], [8.734, 1.77, 14.915], [1.559, 10.446, 6.394], [4.196, 6.531, 12.724], [0.732, 6.16, 6.126], [6.57, 6.749, 5.845], [6.331, 10.226, 7.742], [3.713, 6.039, 6.017], [9.44, 8.628, 7.681], [3.912, 6.239, 7.621], [5.851, 2.838, 10.11], [5.099, 9.576, 8.568], [9.103, 6.87, 14.803], [8.556, 4.02, 8.442], [9.779, 0.637, 7.63], [6.705, 5.36, 12.451], [5.173, 5.042, 14.574], [2.232, 6.563, 5.624], [0.718, 2.404, 10.441], [5.233, 5.307, 9.576], [7.161, 1.07, 11.411], [8.719, 3.235, 9.882], [0.973, 8.386, 10.456], [7.074, 5.351, 5.194], [8.817, 5.601, 8.765], [10.369, 1.519, 14.783], [9.993, 3.36, 5.957], [0.473, 4.855, 9.936], [2.642, 0.895, 11.186], [3.708, 4.437, 5.669], [0.66, 9.638, 9.436], [3.584, 1.677, 6.277], [7.88, 0.534, 14.241], [7.146, 3.866, 5.863], [3.283, 3.242, 10.2], [5.224, 8.009, 8.997], [8.59, 10.253, 9.826], [3.634, 10.066, 14.58], [5.812, 2.971, 5.633], [7.778, 2.112, 19.522], [0.658, 6.17, 23.5], [7.662, 6.169, 23.493], [4.161, 10.051, 22.023], [5.91, 2.215, 23.123], [7.661, 10.052, 22.024], [5.91, 3.686, 21.73], [9.413, 6.214, 21.538], [9.41, 2.215, 23.13], [4.336, -0.106, 19.848], [1.71, 2.436, 15.383], [6.099, 5.26, 17.685], [7.942, 8.637, 14.238], [5.912, 6.213, 21.538], [9.411, 3.686, 21.739], [2.452, 7.368, 12.639], [10.082, 9.077, 14.354], [4.181, 5.469, 19.711], [7.413, 9.108, 18.046], [7.661, 4.8, 22.02], [7.657, 3.363, 23.55], [0.435, 7.409, 19.306], [0.661, 4.802, 22.026], [5.976, 1.18, 19.537], [2.215, -0.192, 17.562], [7.997, 1.929, 16.366], [0.668, 3.987, 17.856], [0.824, 9.097, 18.17], [0.668, 4.893, 19.831], [10.208, 2.377, 18.43], [2.407, 0.966, 21.541], [2.41, 8.939, 21.739], [9.42, 0.851, 19.412], [0.518, -0.305, 19.902], [2.777, 8.072, 18.66], [0.659, 10.053, 22.026], [5.912, 0.963, 21.54], [6.051, 6.338, 19.309], [2.407, 6.217, 21.542], [8.391, 3.211, 14.162], [4.161, 4.801, 22.022], [0.998, 6.682, 13.952], [4.162, 6.168, 23.496], [4.297, 9.765, 16.004], [9.41, 8.937, 21.734], [4.161, 3.36, 23.549], [5.563, 8.102, 18.447], [5.911, 8.935, 21.734], [3.986, 9.542, 18.089], [7.585, -0.354, 19.855], [7.648, 5.038, 19.912], [0.66, 0.92, 23.501], [5.968, 0.138, 17.787], [9.398, 6.151, 19.45], [2.41, 2.214, 23.126], [8.02, 9.13, 12.265], [7.659, 8.611, 23.551], [0.657, 8.612, 23.551], [7.951, 7.388, 18.895], [7.311, 9.193, 16.031], [2.274, 6.349, 19.448], [2.409, 7.465, 23.127], [4.161, 8.61, 23.55], [0.661, 3.363, 23.553], [6.378, 7.45, 13.994], [7.661, 0.92, 23.5], [2.446, 0.705, 14.533], [4.16, 0.918, 23.495], [2.411, 3.687, 21.737], [9.41, 0.966, 21.544], [5.911, 7.463, 23.123], [9.41, 7.464, 23.124], [4.198, 4.113, 17.488], [5.378, 2.777, 18.625], [9.369, 9.9, 17.928], [7.643, 3.598, 17.975], [2.269, 5.287, 17.793], [4.761, 1.068, 11.818], [5.325, 2.881, 13.013], [9.429, 5.036, 17.773], [4.933, 0.11, 13.763], [9.786, 4.883, 14.185], [2.868, 8.902, 13.746], [0.416, 3.99, 15.7], [6.909, 1.12, 9.202], [0.627, 7.884, 16.454], [0.723, 0.011, 13.239], [2.264, 2.756, 17.166], [6.155, 0.684, 15.693], [7.367, 3.386, 12.127], [9.757, 4.072, 12.127], [5.045, 2.668, 15.691]]}, "notes_on_the_results": {"known_limit": "Where our DFT code holds a lanthanide's 4f shell in the core, it uses pslibrary's PAW files with an added f projector. That projector was set by agreement with VASP, so a repeat in VASP isn't wholly independent. "}, "run_times": ["melt and quench of 2 cells with the learned potential PET-MAD, 64 runs (164 atoms): 3,252 to 5,712 s each on 4 vCPUs (AMD EPYC, Intel Xeon).", "r²SCAN relaxation in VASP, 128 runs (164 atoms): 1,380 to 11,804 s each on 16 vCPUs (AMD EPYC, Intel Xeon).", "HSE06 single point in VASP, 4 runs (164 atoms): 1,364 to 2,276 s each on 16 vCPUs (AMD EPYC)."]}